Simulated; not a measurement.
{"series": "MgCl₂ on one layer, antiparallel, on a common lattice", "what_changes": "the lower layer", "about": "These values are gathered from the members' own records, and the series may have further members that aren't given here. A pair of members is compared in the methods that have both. The methods disagree on it if two put it in opposite orders, each by more than any stated margin, and it's otherwise too close to tell if one is within that margin. Signs are counted likewise. A percentage is null where the mean size is within the margin. Agreement between methods doesn't show that they're right.", "quantities": [{"quantity": "the size of the change in the potential's step between the two hollow stackings, in mV", "methods_and_checks": ["Plane-wave PAW DFT in VASP, for free-standing layers with static nuclei, each in its method's own structure. Any values in HSE06 or the RPA are instead single points on the r²SCAN+rVV10 structures. Each layer's type of structure is assumed, and it may never have been made in that form. r²SCAN+rVV10's steps are 10% off measured ones in bilayers and 20% in thicker stacks, for BN and dichalcogenides. It puts MoS₂'s above those of WS₂, MoSe₂ and WSe₂, where the one study of all four puts it lowest. Barriers, binding energies and gaps weren't checked against measurements, and the one wall's width that was is 51% too large. "], "members": [{"member": "GaS", "r²SCAN+rVV10": 17.0, "LDA": 30.6, "HSE06-D3(BJ)": 15.4}, {"member": "H-MoTe₂", "r²SCAN+rVV10": 23.1, "LDA": 14.6, "HSE06-D3(BJ)": 23.3}, {"member": "HfS₂", "r²SCAN+rVV10": 6.9, "LDA": 35.9, "HSE06-D3(BJ)": 1.1}, {"member": "MgCl₂", "r²SCAN+rVV10": 19.9, "LDA": 20.9, "HSE06-D3(BJ)": 19.1}, {"member": "PtSe₂", "r²SCAN+rVV10": 25.7, "LDA": 53.2, "HSE06-D3(BJ)": 20.9}, {"member": "PtS₂", "r²SCAN+rVV10": 42.6, "LDA": 77.2, "HSE06-D3(BJ)": 34.0}, {"member": "SnS₂", "r²SCAN+rVV10": 12.6, "LDA": 7.6, "HSE06-D3(BJ)": 13.2}, {"member": "ZrS₂", "r²SCAN+rVV10": 6.5, "LDA": 34.1, "HSE06-D3(BJ)": 0.1}], "agreement": {"margin": 1.0, "all methods": {"on_each_member's_sign": {"agree": 7, "disagree": 0, "too_close_to_tell": 1}, "on_each_pair's_order": {"agree": 15, "disagree": 12, "too_close_to_tell": 1}}, "LDA against r²SCAN+rVV10": {"on_each_member's_sign": {"agree": 8, "disagree": 0}, "on_each_pair's_order": {"agree": 16, "disagree": 11, "too_close_to_tell": 1}, "mean_difference": 15.0, "mean_absolute_difference_as_percent_of_the_mean_size": 95.1, "mean_absolute_difference_in_changes_between_members_as_percent_of_their_mean_size": 148.4}, "HSE06-D3(BJ) against r²SCAN+rVV10": {"on_each_member's_sign": {"agree": 7, "disagree": 0, "too_close_to_tell": 1}, "on_each_pair's_order": {"agree": 26, "disagree": 1, "too_close_to_tell": 1}, "mean_difference": -3.4, "mean_absolute_difference_as_percent_of_the_mean_size": 18.7, "mean_absolute_difference_in_changes_between_members_as_percent_of_their_mean_size": 30.3}}}, {"quantity": "the barrier to sliding out of the lower hollow, in meV per cell"}, {"quantity": "the binding energy, in meV/Å²"}, {"quantity": "the spacing in the lower hollow, in Å", "methods_and_checks": ["Plane-wave PAW DFT in VASP, for free-standing layers with static nuclei, each in its method's own structure. Any values in HSE06 or the RPA are instead single points on the r²SCAN+rVV10 structures. Each layer's type of structure is assumed, and it may never have been made in that form. r²SCAN+rVV10's steps are 10% off measured ones in bilayers and 20% in thicker stacks, for BN and dichalcogenides. It puts MoS₂'s above those of WS₂, MoSe₂ and WSe₂, where the one study of all four puts it lowest. Barriers, binding energies and gaps weren't checked against measurements, and the one wall's width that was is 51% too large. "], "members": [{"member": "GaS", "r²SCAN+rVV10": 3.187, "LDA": 3.045}, {"member": "H-MoTe₂", "r²SCAN+rVV10": 3.461, "LDA": 3.312}, {"member": "HfS₂", "r²SCAN+rVV10": 3.106, "LDA": 2.93}, {"member": "MgCl₂", "r²SCAN+rVV10": 3.127, "LDA": 2.973}, {"member": "PtSe₂", "r²SCAN+rVV10": 3.212, "LDA": 3.044}, {"member": "PtS₂", "r²SCAN+rVV10": 3.138, "LDA": 2.926}, {"member": "SnS₂", "r²SCAN+rVV10": 3.149, "LDA": 2.976}, {"member": "ZrS₂", "r²SCAN+rVV10": 3.089, "LDA": 2.912}], "agreement": {"margin": 0.005, "all methods": {"on_each_member's_sign": {"agree": 8, "disagree": 0}, "on_each_pair's_order": {"agree": 24, "disagree": 2, "too_close_to_tell": 2}}, "LDA against r²SCAN+rVV10": {"on_each_member's_sign": {"agree": 8, "disagree": 0}, "on_each_pair's_order": {"agree": 24, "disagree": 1, "too_close_to_tell": 3}, "mean_difference": -0.169, "mean_absolute_difference_as_percent_of_the_mean_size": 5.3, "mean_absolute_difference_in_changes_between_members_as_percent_of_their_mean_size": 21.1}}}, {"quantity": "the gap in the hollow that is lower in r²SCAN+rVV10, in eV", "methods_and_checks": ["Plane-wave PAW DFT in VASP, for free-standing layers with static nuclei, each in its method's own structure. Any values in HSE06 or the RPA are instead single points on the r²SCAN+rVV10 structures. Each layer's type of structure is assumed, and it may never have been made in that form. r²SCAN+rVV10's steps are 10% off measured ones in bilayers and 20% in thicker stacks, for BN and dichalcogenides. It puts MoS₂'s above those of WS₂, MoSe₂ and WSe₂, where the one study of all four puts it lowest. Barriers, binding energies and gaps weren't checked against measurements, and the one wall's width that was is 51% too large. "], "members": [{"member": "GaS", "r²SCAN+rVV10": 2.727, "LDA": 2.39, "HSE06": 3.209}, {"member": "H-MoTe₂", "r²SCAN+rVV10": 1.127, "LDA": 1.18, "HSE06": 1.449}, {"member": "HfS₂", "r²SCAN+rVV10": 1.597, "LDA": 0.959, "HSE06": 2.074}, {"member": "MgCl₂", "r²SCAN+rVV10": 6.807, "LDA": 5.84, "HSE06": 7.348}, {"member": "PtSe₂", "r²SCAN+rVV10": 1.551, "LDA": 1.338, "HSE06": 1.903}, {"member": "PtS₂", "r²SCAN+rVV10": 1.993, "LDA": 1.726, "HSE06": 2.632}, {"member": "SnS₂", "r²SCAN+rVV10": 1.953, "LDA": 1.47, "HSE06": 2.464}, {"member": "ZrS₂", "r²SCAN+rVV10": 1.455, "LDA": 0.886, "HSE06": 1.942}], "agreement": {"margin": 0.02, "all methods": {"on_each_member's_sign": {"agree": 8, "disagree": 0}, "on_each_pair's_order": {"agree": 24, "disagree": 4}}, "LDA against r²SCAN+rVV10": {"on_each_member's_sign": {"agree": 8, "disagree": 0}, "on_each_pair's_order": {"agree": 25, "disagree": 3}, "mean_difference": -0.428, "mean_absolute_difference_as_percent_of_the_mean_size": 18.4, "mean_absolute_difference_in_changes_between_members_as_percent_of_their_mean_size": 21.6}, "HSE06 against r²SCAN+rVV10": {"on_each_member's_sign": {"agree": 8, "disagree": 0}, "on_each_pair's_order": {"agree": 27, "disagree": 1}, "mean_difference": 0.476, "mean_absolute_difference_as_percent_of_the_mean_size": 19.8, "mean_absolute_difference_in_changes_between_members_as_percent_of_their_mean_size": 6.8}}}]}